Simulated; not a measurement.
{"formula": "Ca5Ga2Al3Sn", "space_group": "P-6m2", "property": "Bader charges", "method": {"name": "r²SCAN, with Bader's analysis of the density", "program": "our DFT code", "known_error": "In our tests on over 100 crystals, our DFT code's and VASP's mean charges of an element differed by 0.01 e in the median, and by about 0.3 e at most, in perchlorates, where our DFT code's match a calculation with all the electrons."}, "notes": ["A Bader charge is not an oxidation state: in a salt it's usually smaller, and in an alloy it also counts how the atoms share the space.", "Our own script averages the atoms' charges, and gives any maximum of the density on a bond between two like atoms of a non-metal or metalloid to those atoms.", "Electrons between the atoms, as in an electride, count as an atom's unless the density has a maximum there.", "The values leave out spin–orbit coupling."], "structure": {"cell": {"a": 5.51, "c": 10.251}, "sites": [["Ca", "1a", 0, 0, 0], ["Ca", "2h", "1/3", "2/3", 0.3244], ["Ca", "2i", "2/3", "1/3", 0.1904], ["Ga", "2g", 0, 0, 0.2948], ["Al", "3k", 0.8299, 0.1701, 0.5], ["Sn", "1c", "1/3", "2/3", 0]], "relaxed_in": "r²SCAN", "starting_structure": "a calculated one from the Open Quantum Materials Database"}, "values": {"mean_charges_e": {"Ca": 1.3, "Ga": -1.93, "Al": -0.07, "Sn": -2.4}, "mean_basin_volumes_Å3": {"Ca": 15.9, "Ga": 35.4, "Al": 20.6, "Sn": 57.3}}, "ground_state": {"method": "r²SCAN", "program": "our DFT code", "energy_above_hull_meV_per_atom": 1, "magnetic_order": "none"}, "run_times": {"this_property": ["Our DFT code, r²SCAN single point with Bader charges (11 atoms, 405 k-points): 29 s on 4 vCPUs (AMD EPYC)."]}}